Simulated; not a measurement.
{"material": "amorphous Zr₀.₈Ta₀.₂O₂.₁ on monolayer WSe₂", "family": "amorphous insulators on monolayer channels", "design": {"channel": "WSe2", "host": "Zr", "guest": "Ta", "share": 0.2, "nitrogen": 0}, "what": "one periodic stack of amorphous Zr₀.₈Ta₀.₂O₂.₁ and monolayer WSe₂, with two interfaces", "formula": "Ta8W12Zr32H8O88Se24", "method": "A stack is periodic, with one perfect trigonal prismatic sheet of 12 formula units between the two faces of a film of the insulator. The film was melted and quenched alone by the learned potential PET-MAD, with every mass set to 25 u, and four hydrogens on each face, which extra anions balance (two H₂O in an oxide). Restraints kept it within 21 Å, the anions apart, and each hydrogen on an anion near its face. That potential, with D3's dispersion, laid the sheet on the film and set the stack's height. Then r²SCAN+rVV10 relaxed its atoms for up to about eight steps at Γ, and r²SCAN at one other k-point lined up the sheet and the film's middle by the potentials at their atoms. The insulator's edges are medians over 6 cells of the glass alone, which PET-MAD quenched and r²SCAN relaxed. They are from PBE0 with 1/ε∞ of exact exchange, in one snapshot of PET-MAD's zero-point and 300 K vibrations. The sheet is cut from the 2H crystal, as r²SCAN+rVV10 relaxes that. Its edges are the free sheet's in HSE06, each moved as spin–orbit coupling moves r²SCAN's. The code is our DFT code, but for the crystal, the spin–orbit shifts and the glass's ε∞, which are VASP's.", "check_against_measurements": {"summary": "This method failed its check, against 20 barriers for holes by photoemission on MoS₂ and WS₂ of one or more layers. A change of insulator was 1.31 eV off (root mean square), where 0.5 was allowed and predicting no change gives 1.28. The values were 1.0 eV off, and the worst, one each of TiO₂ and ZnO, 2.5 eV. Three changes of channel on silica were 0.95 eV off, against 0.57. Six conduction edges by internal photoemission were from 0.4 eV too low to 1.4 eV too high. These figures are from before hydrogen was tethered to the anions in the melt. The channel's gap, which the barrier for electrons subtracts, is unchecked, as are the density, the permittivity and the bonds.", "properties": {}}, "caveats": ["The barriers rest on the dipoles of the film's faces, which the potential and the assumed amount of hydrogen set, and the standard errors leave that out. The potential feels no long-range field, and nothing keeps a film unpolarised. So a stack's barriers are for the film's middle, between faces whose own can differ by 2 eV. An insulator that is grown on a sheet may meet it quite differently, and its screening of the sheet's gap isn't included.", "A stack has a gap if r²SCAN gives it over 0.3 eV at its one k-point. The others are averaged in, and the mean is unsound if they are the majority.", "By our own rule, a cell is partly crystallised if its cations' strongest Bragg peak is over half a perfect crystal's. Glassy ones have 0.15 to 0.4 of it, and some lie between.", "The hybrid's gaps of these glasses can miss those of real films by about 2 eV either way. Silica's is 9.9 eV against a measured 8.9 (Afanas'ev and Stesmans, 2000).", "The quick quench leaves defects in some films, such as molecules of water, or silicon with under four anions."], "this_stack": {"electron_barrier_ev": 0.759, "hole_barrier_ev": 3.027, "r2scan_gap_at_one_k_point_ev": 2.254}, "mean_of_all_stacks": {"electron_barrier_ev": 0.844, "hole_barrier_ev": 2.943, "percent_with_a_gap": 100.0}, "partly_crystallised": false, "strongest_bragg_peak_of_the_cations": 0.405, "closest_pair_across_without_hydrogen": {"atoms": "Se–O", "angstrom": 2.86}, "hydrogens_on_no_anion": 0, "oxygens_with_two_or_more_hydrogens": 0, "quench_ps": 14.4, "structure_from_learned_potential": {"lattice_angstrom": [[11.424, 0.0, 0.0], [-5.712, 9.894, 0.0], [0.0, 0.0, 23.548]], "sites_fractional": [["W", 0.1964, 0.7054, 0.077], ["Se", 0.863, 0.3724, 0.0048], ["Se", 0.8653, 0.3737, 0.1467], ["W", 0.3637, 0.04, 0.0777], ["Se", 0.0318, 0.7069, 0.0054], ["Se", 0.0302, 0.7058, 0.1469], ["W", 0.1953, 0.2049, 0.0759], ["Se", 0.8643, 0.8726, 0.0052], ["Se", 0.8641, 0.8736, 0.1468], ["W", 0.3639, 0.5402, 0.0758], ["Se", 0.0299, 0.2054, 0.0047], ["Se", 0.0289, 0.2066, 0.1457], ["W", 0.5308, 0.8732, 0.0771], ["Se", 0.1991, 0.5415, 0.0051], ["Se", 0.1957, 0.5373, 0.1465], ["W", 0.5317, 0.3741, 0.0767], ["Se", 0.1983, 0.0389, 0.0059], ["Se", 0.196, 0.0398, 0.1474], ["W", 0.6986, 0.7066, 0.0762], ["Se", 0.3643, 0.3724, 0.0059], ["Se", 0.3615, 0.3724, 0.1454], ["W", 0.8632, 0.0392, 0.0756], ["Se", 0.5319, 0.707, 0.0061], ["Se", 0.5308, 0.7056, 0.1465], ["W", 0.698, 0.207, 0.0766], ["Se", 0.3631, 0.873, 0.0082], ["Se", 0.3635, 0.8721, 0.1479], ["W", 0.8651, 0.5397, 0.0758], ["Se", 0.5303, 0.2071, 0.0073], ["Se", 0.532, 0.208, 0.1474], ["W", 0.0304, 0.8727, 0.0764], ["Se", 0.6973, 0.5394, 0.0055], ["Se", 0.7002, 0.5407, 0.1463], ["W", 0.0298, 0.3728, 0.075], ["Se", 0.6955, 0.039, 0.0056], ["Se", 0.6982, 0.0405, 0.1469], ["O", 0.9686, 0.4204, 0.6235], ["Zr", 0.5205, 0.672, 0.2973], ["O", 0.5149, 0.0489, 0.5697], ["O", 0.0994, 0.6609, 0.6593], ["O", 0.723, 0.9591, 0.3837], ["O", 0.6337, 0.8207, 0.6914], ["O", 0.277, 0.5712, 0.7884], ["O", 0.3549, 0.1067, 0.4679], ["Zr", 0.3689, 0.4894, 0.4206], ["Zr", 0.7052, 0.1202, 0.5244], ["O", 0.5567, 0.4656, 0.8135], ["Zr", 0.2984, 0.2331, 0.507], ["Ta", 0.4378, 0.914, 0.8433], ["O", 0.9174, 0.6684, 0.4033], ["O", 0.9115, 0.553, 0.5223], ["Zr", 0.5574, 0.3934, 0.3147], ["O", 0.8888, 0.9794, 0.653], ["O", 0.7466, 0.2693, 0.8255], ["O", 0.1175, 0.1246, 0.5746], ["O", 0.8723, 0.5736, 0.8415], ["Zr", 0.6538, 0.7514, 0.5315], ["O", 0.6504, 0.0622, 0.7131], ["O", 0.9234, 0.718, 0.2748], ["O", 0.5421, 0.5272, 0.2529], ["Zr", 0.2169, 0.6262, 0.326], ["Zr", 0.056, 0.8022, 0.3354], ["O", 0.4764, 0.935, 0.3593], ["Zr", 0.1552, 0.5681, 0.5866], ["O", 0.4343, 0.5165, 0.7178], ["O", 0.6769, 0.5589, 0.5114], ["O", 0.3471, 0.7864, 0.4665], ["O", 0.0452, 0.0321, 0.4677], ["O", 0.4145, 0.7684, 0.8946], ["O", 0.1197, 0.8223, 0.4921], ["O", 0.517, 0.661, 0.4674], ["O", 0.6796, 0.9364, 0.4982], ["O", 0.5453, 0.0447, 0.463], ["Ta", 0.743, 0.4623, 0.5538], ["O", 0.3941, 0.255, 0.2594], ["Ta", 0.0846, 0.0835, 0.6546], ["O", 0.7397, 0.083, 0.608], ["Zr", 0.3817, 0.9978, 0.3075], ["Zr", 0.6814, 0.0618, 0.3177], ["O", 0.6853, 0.7529, 0.8026], ["O", 0.261, 0.7773, 0.5754], ["Ta", 0.6634, 0.8838, 0.7683], ["Zr", 0.0465, 0.9276, 0.535], ["Zr", 0.5242, 0.8502, 0.4301], ["O", 0.0773, 0.5185, 0.8774], ["Zr", 0.0582, 0.6349, 0.4562], ["O", 0.4535, 0.0684, 0.7938], ["O", 0.8407, 0.7188, 0.7244], ["O", 0.6304, 0.644, 0.6122], ["O", 0.6885, 0.199, 0.3755], ["O", 0.9022, 0.2426, 0.5043], ["Zr", 0.3083, 0.0888, 0.7453], ["O", 0.3276, 0.4804, 0.8769], ["O", 0.3673, 0.7422, 0.6759], ["O", 0.2722, 0.1189, 0.6625], ["Zr", 0.743, 0.5958, 0.7881], ["O", 0.2111, 0.3455, 0.4755], ["O", 0.2698, 0.2354, 0.7891], ["O", 0.6707, 0.3268, 0.6169], ["Zr", 0.4697, 0.189, 0.6211], ["O", 0.948, 0.4317, 0.4162], ["O", 0.4486, 0.1932, 0.3544], ["O", 0.8522, 0.3092, 0.7175], ["O", 0.9786, 0.182, 0.4044], ["O", 0.1896, 0.4802, 0.393], ["O", 0.6752, 0.4159, 0.3934], ["Zr", 0.8522, 0.1447, 0.68], ["O", 0.0943, 0.0262, 0.736], ["O", 0.6135, 0.5947, 0.3559], ["Zr", 0.7265, 0.6066, 0.4238], ["O", 0.0318, 0.3001, 0.8074], ["O", 0.6779, 0.301, 0.5057], ["O", 0.0967, 0.2102, 0.2779], ["O", 0.2174, 0.8768, 0.729], ["O", 0.0592, 0.2213, 0.6879], ["O", 0.032, 0.5527, 0.7501], ["O", 0.6473, 0.9927, 0.8387], ["O", 0.411, 1.0, 0.6629], ["Zr", 0.5399, 0.9337, 0.6403], ["O", 0.8502, 0.8222, 0.5579], ["Zr", 0.3796, 0.44, 0.7952], ["O", 0.4578, 0.0344, 0.9042], ["O", 0.1988, 0.005, 0.3251], ["O", 0.3485, 0.6302, 0.2657], ["Zr", 0.8458, 0.3777, 0.3342], ["O", 0.1198, 0.5193, 0.5036], ["Zr", 0.6482, 0.2294, 0.7514], ["O", 0.361, 0.3874, 0.3485], ["Zr", 0.0467, 0.1366, 0.7916], ["O", 0.4942, 0.2384, 0.7111], ["O", 0.7564, 0.4516, 0.7377], ["O", 0.2582, 0.006, 0.568], ["Ta", 0.8948, 0.9792, 0.4131], ["O", 0.8492, 0.2247, 0.2931], ["O", 0.0306, 0.5157, 0.3023], ["O", 0.4311, 0.681, 0.3708], ["O", 0.0379, 0.8806, 0.6297], ["Ta", 0.9126, 0.5004, 0.6794], ["O", 0.0089, 0.0357, 0.8615], ["O", 0.9506, 0.9179, 0.3549], ["Zr", 0.2369, 0.7107, 0.7419], ["O", 0.2515, 0.779, 0.8266], ["Zr", 0.247, 0.2024, 0.3115], ["O", 0.8458, 0.0401, 0.7579], ["O", 0.8392, 0.5823, 0.627], ["O", 0.5454, 0.0613, 0.2621], ["O", 0.4233, 0.2994, 0.571], ["O", 0.158, 0.7262, 0.3849], ["O", 0.7264, 0.415, 0.2833], ["Zr", 0.3487, 0.9389, 0.5089], ["O", 0.4436, 0.367, 0.4538], ["Zr", 0.456, 0.625, 0.6497], ["O", 0.6684, 0.8682, 0.275], ["Zr", 0.2122, 0.8714, 0.6382], ["O", 0.2855, 0.5143, 0.6055], ["O", 0.4724, 0.8306, 0.7756], ["Ta", 0.2652, 0.6002, 0.8667], ["O", 0.5319, 0.792, 0.5854], ["Zr", 0.9424, 0.4088, 0.8135], ["Ta", 0.0391, 0.3404, 0.4491], ["Zr", 0.8188, 0.7678, 0.6474], ["O", 0.7893, 0.8043, 0.4506], ["Zr", 0.5512, 0.2243, 0.4287], ["O", 0.2291, 0.8083, 0.2884], ["H", 0.7578, 0.8783, 0.2778], ["H", 0.4744, 0.4719, 0.2249], ["H", 0.0185, 0.2223, 0.281], ["H", 0.8758, 0.6247, 0.2626], ["H", 0.7046, 0.0901, 0.8448], ["H", 0.9826, 0.0203, 0.9007], ["H", 0.9417, 0.6363, 0.8668], ["H", 0.4845, 0.1268, 0.8958]]}, "structure_after_r2scan": {"lattice_angstrom": [[11.424, 0.0, 0.0], [-5.712, 9.894, 0.0], [0.0, 0.0, 23.548]], "sites_fractional": [["W", 0.2094, 0.7272, 0.0742], ["Se", 0.8748, 0.3932, 0.0018], ["Se", 0.8788, 0.3948, 0.1442], ["W", 0.3772, 0.0621, 0.0754], ["Se", 0.0441, 0.7282, 0.0024], ["Se", 0.0435, 0.7269, 0.1449], ["W", 0.2081, 0.226, 0.0731], ["Se", 0.8775, 0.8941, 0.0031], ["Se", 0.8773, 0.8956, 0.1447], ["W", 0.3776, 0.5617, 0.0729], ["Se", 0.0432, 0.2266, 0.0011], ["Se", 0.0423, 0.2288, 0.1436], ["W", 0.5439, 0.8943, 0.0747], ["Se", 0.2123, 0.5631, 0.0021], ["Se", 0.2086, 0.5588, 0.1437], ["W", 0.5448, 0.3952, 0.0744], ["Se", 0.2115, 0.0603, 0.003], ["Se", 0.2086, 0.0609, 0.1455], ["W", 0.7109, 0.7272, 0.074], ["Se", 0.3777, 0.3933, 0.0028], ["Se", 0.374, 0.3934, 0.1428], ["W", 0.8767, 0.0619, 0.0731], ["Se", 0.5461, 0.7293, 0.0031], ["Se", 0.5431, 0.7261, 0.1446], ["W", 0.7103, 0.2279, 0.074], ["Se", 0.3762, 0.8951, 0.0057], ["Se", 0.3759, 0.8932, 0.1461], ["W", 0.8777, 0.561, 0.0731], ["Se", 0.5431, 0.2286, 0.0043], ["Se", 0.5456, 0.2295, 0.1459], ["W", 0.0443, 0.8941, 0.074], ["Se", 0.7102, 0.5609, 0.0026], ["Se", 0.7132, 0.5616, 0.1447], ["W", 0.0431, 0.3938, 0.0718], ["Se", 0.7084, 0.0603, 0.0027], ["Se", 0.7118, 0.0622, 0.145], ["O", 0.953, 0.4045, 0.6284], ["Zr", 0.5225, 0.6741, 0.2975], ["O", 0.5096, 0.042, 0.5693], ["O", 0.0888, 0.6513, 0.6602], ["O", 0.7343, 0.9572, 0.3845], ["O", 0.6312, 0.8099, 0.6925], ["O", 0.2694, 0.567, 0.79], ["O", 0.3522, 0.0951, 0.4674], ["Zr", 0.369, 0.4802, 0.4194], ["Zr", 0.7047, 0.1155, 0.5241], ["O", 0.5471, 0.4613, 0.8119], ["Zr", 0.2862, 0.2171, 0.5048], ["Ta", 0.4381, 0.9101, 0.8453], ["O", 0.9104, 0.654, 0.4024], ["O", 0.9266, 0.5438, 0.5334], ["Zr", 0.5503, 0.3875, 0.3137], ["O", 0.8791, 0.9735, 0.6548], ["O", 0.735, 0.262, 0.8279], ["O", 0.1075, 0.113, 0.576], ["O", 0.8629, 0.5632, 0.8445], ["Zr", 0.6509, 0.7463, 0.5329], ["O", 0.6445, 0.0553, 0.7122], ["O", 0.9204, 0.7151, 0.2735], ["O", 0.54, 0.5267, 0.2539], ["Zr", 0.2188, 0.6215, 0.3281], ["Zr", 0.0579, 0.787, 0.3325], ["O", 0.4869, 0.9338, 0.3591], ["Zr", 0.1324, 0.5568, 0.5841], ["O", 0.4197, 0.5102, 0.7173], ["O", 0.6895, 0.5529, 0.512], ["O", 0.3607, 0.7825, 0.4709], ["O", 0.0613, 0.0376, 0.4695], ["O", 0.408, 0.7657, 0.8973], ["O", 0.1098, 0.8102, 0.4933], ["O", 0.5352, 0.6505, 0.4639], ["O", 0.6782, 0.9289, 0.499], ["O", 0.5466, 0.0415, 0.4629], ["Ta", 0.7485, 0.4549, 0.5566], ["O", 0.392, 0.2524, 0.2591], ["Ta", 0.0751, 0.0732, 0.6554], ["O", 0.7357, 0.0805, 0.6079], ["Zr", 0.3881, 0.9943, 0.3077], ["Zr", 0.6913, 0.0666, 0.3187], ["O", 0.685, 0.7503, 0.8041], ["O", 0.2496, 0.7664, 0.5763], ["Ta", 0.6611, 0.8786, 0.7685], ["Zr", 0.0375, 0.9162, 0.5352], ["Zr", 0.53, 0.8503, 0.4294], ["O", 0.0692, 0.512, 0.8788], ["Zr", 0.0474, 0.6257, 0.4547], ["O", 0.4452, 0.059, 0.7927], ["O", 0.8326, 0.7073, 0.7254], ["O", 0.6186, 0.6341, 0.6124], ["O", 0.6896, 0.1991, 0.3772], ["O", 0.9032, 0.2343, 0.5037], ["Zr", 0.2995, 0.081, 0.7465], ["O", 0.3206, 0.4773, 0.8772], ["O", 0.3655, 0.7417, 0.678], ["O", 0.2621, 0.1052, 0.6632], ["Zr", 0.736, 0.5901, 0.7913], ["O", 0.2125, 0.342, 0.4754], ["O", 0.2612, 0.2303, 0.7892], ["O", 0.6604, 0.3182, 0.6174], ["Zr", 0.4591, 0.1801, 0.6211], ["O", 0.9442, 0.4232, 0.4179], ["O", 0.4479, 0.185, 0.3542], ["O", 0.8433, 0.3023, 0.7224], ["O", 0.9878, 0.1784, 0.4043], ["O", 0.1884, 0.4716, 0.3913], ["O", 0.6715, 0.4134, 0.3938], ["Zr", 0.8489, 0.1464, 0.6793], ["O", 0.0854, 0.0191, 0.737], ["O", 0.6019, 0.5858, 0.3569], ["Zr", 0.7184, 0.6028, 0.4244], ["O", 0.0243, 0.295, 0.8082], ["O", 0.6831, 0.2966, 0.5063], ["O", 0.0884, 0.1953, 0.2775], ["O", 0.2103, 0.8688, 0.7294], ["O", 0.0536, 0.2152, 0.6876], ["O", 0.0245, 0.5475, 0.7528], ["O", 0.6457, 0.9864, 0.8396], ["O", 0.4024, 0.9914, 0.6619], ["Zr", 0.5334, 0.9283, 0.6404], ["O", 0.8422, 0.8164, 0.562], ["Zr", 0.368, 0.4348, 0.7957], ["O", 0.4737, 0.0433, 0.9018], ["O", 0.2014, 0.9931, 0.32], ["O", 0.3451, 0.6175, 0.2682], ["Zr", 0.841, 0.3827, 0.3365], ["O", 0.122, 0.5148, 0.5], ["Zr", 0.6377, 0.2195, 0.7532], ["O", 0.3513, 0.3694, 0.3505], ["Zr", 0.0393, 0.1313, 0.7926], ["O", 0.485, 0.2291, 0.7113], ["O", 0.7483, 0.4438, 0.7405], ["O", 0.249, 0.9951, 0.5674], ["Ta", 0.9054, 0.9769, 0.4135], ["O", 0.8568, 0.2362, 0.2964], ["O", 0.0246, 0.5407, 0.3101], ["O", 0.4297, 0.6777, 0.3718], ["O", 0.0283, 0.8726, 0.6314], ["Ta", 0.9039, 0.4937, 0.6835], ["O", 0.0004, 0.0287, 0.8616], ["O", 0.9654, 0.9141, 0.3579], ["Zr", 0.2311, 0.704, 0.7436], ["O", 0.2495, 0.7734, 0.8276], ["Zr", 0.2401, 0.188, 0.3097], ["O", 0.8403, 0.0377, 0.7581], ["O", 0.8287, 0.5724, 0.6305], ["O", 0.5557, 0.0681, 0.2643], ["O", 0.4077, 0.2841, 0.5705], ["O", 0.1668, 0.7274, 0.39], ["O", 0.721, 0.4135, 0.2837], ["Zr", 0.3456, 0.9298, 0.5094], ["O", 0.4406, 0.3539, 0.4541], ["Zr", 0.4427, 0.6169, 0.6491], ["O", 0.6632, 0.8721, 0.2743], ["Zr", 0.2026, 0.862, 0.6389], ["O", 0.268, 0.512, 0.607], ["O", 0.4712, 0.8263, 0.7777], ["Ta", 0.2573, 0.5972, 0.8694], ["O", 0.5271, 0.7872, 0.586], ["Zr", 0.9317, 0.4013, 0.8159], ["Ta", 0.0406, 0.3361, 0.4488], ["Zr", 0.8043, 0.7613, 0.6505], ["O", 0.8082, 0.8059, 0.4543], ["Zr", 0.5484, 0.2209, 0.4296], ["O", 0.238, 0.8005, 0.2904], ["H", 0.7398, 0.8864, 0.2514], ["H", 0.4736, 0.4745, 0.2245], ["H", 0.0174, 0.2182, 0.2809], ["H", 0.8669, 0.6223, 0.261], ["H", 0.7041, 0.0818, 0.8487], ["H", 0.967, 0.0035, 0.8997], ["H", 0.9277, 0.622, 0.8723], ["H", 0.5256, 0.1396, 0.8957]]}, "definitions": "The barrier for holes is the channel's valence edge less the insulator's, and that for electrons is the insulator's conduction edge less the channel's. By our own rule, the glass's valence edge passes over one filled level for every 20 anions, which in oxides usually puts it 0.2 to 0.7 eV under the highest, and with nitrogen can put it further. Its conduction edge passes over up to as many empty levels that are spread over fewer than ten atoms.", "run_times": ["r²SCAN and HSE06 on the channel in our DFT code, 2 runs (3 to 12 atoms): 24 to 45 s each on 16 vCPUs (AMD EPYC, Intel Xeon).", "melt, quench and vibrations of the glass with PET-MAD, 6 runs (93 atoms): 1,764 to 1,951 s each on 4 vCPUs (AMD EPYC).", "r²SCAN relaxation of the glass in our DFT code, 6 runs (93 atoms): 109 to 373 s each on 16 vCPUs (AMD EPYC, Intel Xeon).", "levels of the glass in our DFT code, once with HSE06 and twice with dielectric-dependent PBE0, 6 runs (93 atoms): 173 to 375 s each on 16 vCPUs (AMD EPYC).", "melt and quench of the film with PET-MAD, 16 runs (136 atoms): 1,748 to 2,314 s each on 4 vCPUs (AMD EPYC).", "relaxation of the sheet on the film with PET-MAD and D3, 16 runs (172 atoms): 433 to 1,012 s each on 4 vCPUs (AMD EPYC).", "r²SCAN+rVV10 relaxation of the stack in our DFT code, 16 runs (172 atoms): 80 to 228 s each on 16 vCPUs (AMD EPYC, Intel Xeon)."]}